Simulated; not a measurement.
{"formula": "MgF2", "space_group": "I4_1/amd", "property": "barrier to an ion's migration", "of": {"ion": "Mg", "charge": 2, "mechanism": "interstitial", "path": "the easiest"}, "method": {"name": "r²SCAN in a supercell, on paths from nudged elastic bands in the learned potential PET-MAD", "program": "The DFT code, with UPET 0.3.1 and ASE 3.30 for the paths", "known_error": "For insulators' own interstitials we have compared only four barriers with measurements, and plain r²SCAN was 0.2 to 0.4 eV too low for F in three fluorites, and 0.06 for Ag in AgBr."}, "notes": ["The barrier is the least energy, above the lowest form of one isolated interstitial, at which the hops that were found join into an endless path. The energy to make the interstitial, its binding to other defects, and zero-point motion are left out.", "The supercell has 54 atoms and repeats every 9.5 Å, with the crystal's lattice held. The interstitial is made by adding Mg²⁺, against a uniform background charge, so no polaron goes with it.", "The potential's own figures and the hops' lengths come from structures that the learned potential PET-MAD relaxed and DFT didn't. The potential was trained on r²SCAN, and has no notion of charge.", "Within one search, any second potential only recalculates the energies, with no atom moved, and its figures aren't given here.", "The search follows a limited number of forms and hops, and can miss a lower path.", "Fixed settings of the search for hops, unless a run says otherwise: BFGS relaxes the defect's forms to 0.015 eV/Å or for 150 steps, whichever comes first. Each hop is first relaxed halfway along, in up to 5 of the roomiest ways past the atoms in between. Only hops that may bear on a barrier, and a few more, get a band, by one of those ways. Another way gets one only if its middle lies below that band's top, so a lower way can be missed. A band starts with 5 to 9 images between its ends, and has springs of 1 eV/Å² and the improved tangent. FIRE moves it to 0.3 eV/Å or for 25 steps, and then, with its top image climbing and looser limits for the others, to 0.04 eV/Å or for 80 steps. A band that passes a resting place is split there. A top image that hasn't settled is then moved on its own, by BFGS. A hop is given up if its ends relax to other places, if over 0.12 eV/Å is left on its top image, or if an atom jumps over 2.2 Å between images. In a larger cell BFGS relaxes each form and saddle to 0.01 eV/Å or for 110 steps, with a saddle kept from moving along its unstable mode, or along its band if none is found. It counts as lost there if its fastest atom's distance to one of its 4 nearest neighbours changes by over 0.3 Å. Any band still running 120 minutes into the search is stopped, and so is any relaxation at 180 minutes.", "Fixed settings of the denser bands in PET-MAD: up to 12 hops that still have no saddle, and may decide the easiest path or the barrier that was asked for, get such bands from two starts, and keep the lower. Those have 7 to 35 images between their ends, whatever number the run has set, and springs of 5 eV/Å². FIRE moves them whole for up to 250 steps, and only then do their top images climb, by BFGS. They are given up 220 minutes into the search, and in this potential the search's other two limits on time are 180 minutes longer than usual.", "Fixed settings of DFT's correction of a hop: it takes up to 10 quasi-Newton steps, which start from the potential's force constants and move no atom over 0.2 Å. They end once the next is predicted to change the energy by under 0.02 eV, or 0.06 after the last that is allowed, and that change is added. A saddle whose first forces reach 0.15 eV/Å (rms) is also tested by a step off it, if any step is left.", "The remaining notes are on the crystal's structure and ground state.", "The gap of a halide in r²SCAN is typically 25 to 35% too narrow, by our tests."], "caution": "Some of these results are doubtful; see the notes after them.", "structure": {"origin_choice": 2, "cell": {"a": 3.879, "c": 9.546}, "sites": [["Mg", "4a", 0, 0.75, 0.125], ["F", "8e", 0, 0.25, 0.0861]], "relaxed_in": "r²SCAN", "starting_structure": "a calculated one from the Alexandria database"}, "values": {"barrier_eV": 0.6, "path_crosses_the_crystal": "in all three directions", "hops_calculated_in_DFT": [{"between": "two like interstitial sites", "length_Å": 3.07, "direction": "along ⟨201⟩", "saddle_above_the_lowest_form_eV": 0.6}], "neighbours_of_the_moving_ion": {"at_the_limiting_saddle": "4 F at 1.89 to 1.94 Å, 3 more F at 2.27 to 2.62 Å and 4 Mg at 2.73 to 2.76 Å", "nearest_other_atom_there": "F at 3.36 Å", "nearest_F_there_had_they_not_moved": "1.87 to 2.09 Å"}, "by_the_learned_potential_alone": {"barrier_without_size_correction_eV": null, "energies_along_the_limiting_hop_without_size_correction_eV": [0.0, 0.02, 0.29, 0.63, 0.63, 0.27, 0.0], "limiting_hop_bows_by_Å": 0.4}}, "ground_state": {"method": "r²SCAN", "program": "dft", "energy_above_hull_meV_per_atom": 41, "magnetic_order": "none"}, "notes_on_the_results": {"notes": ["As the potential relaxes it in this supercell, without DFT, the interstitial is at (0.00, 0.25, 0.34), with 5 F at 1.93 Å.", "As the potential relaxes it, the interstitial has equivalent places 0.6 Å apart, which the search counts as one. No saddle was sought for the step between them, so if the path needs that step, the barrier may be higher.", "The barrier isn't corrected for the strain between the defect and its periodic copies, which is often worth 0.1 eV. The potential's correction, from a cell of 324 atoms (16.5 Å), wasn't applied, since its energies shift there against each other by up to 0.20 eV, which is more than strain would explain, so the cell's size may matter more than usual. With the larger cell's energies, the potential's own barrier would go from 0.63 to 0.82 eV. No elastic band was run there, and its forms and saddles were only relaxed again, so one of them may have turned into another.", "On the potential's interstitial and saddle, r²SCAN found forces of 0.13 eV/Å (rms). Relaxing them in r²SCAN moved atoms by up to 0.17 Å. That took 1 step for the interstitial and 1 step for the saddle.", "Of 7 candidate hops, the potential has a finished band for 2. Those with no finished band include one in which 2 atoms move, by 3.31 and 2.85 Å, whose roughly relaxed middle lies at 1.27 eV.", "The potential's own barrier has no value, since the top of a hop that may decide the barrier changes from 0.63 to 0.82 eV between supercells of 54 and 324 atoms. Taken as they stand, its energies give 0.63 eV in this supercell.", "The remaining notes are on the crystal's structure and ground state.", "The crystal lies 41 meV per atom above another structure of this formula, one from the Materials Project in space group P4_2/mnm."]}, "run_times": {"this_property": ["The learned potential PET-MAD, relaxations and nudged elastic bands for an interstitial's hops, then single points of the smaller cell in PET-OMat (55 atoms, at least 2 paths, minima and saddles relaxed again with 325 atoms): 36 min on 16 vCPUs (AMD EPYC).", "The learned potential PET-MAD, finite-difference Hessian to precondition DFT's steps, 2 runs (55 atoms): 50 to 65 s each on 4 vCPUs (Intel Xeon).", "r²SCAN single point, 4 runs (55 atoms, 1 k-point, charged cell): 10 to 25 s each on 4 vCPUs, summing to 68 s.", "Together these used 9.9 vCPU-hours."]}}